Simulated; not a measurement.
{"formula": "Ge4Se3S", "space_group": "P-1", "property": "a dopant's or impurity's charge states, levels and formation energy", "of": {"defect": "Sc on Ge's site", "site": ["Ge", "2i", 0.2418, 0.616, 0.6208]}, "series": ["Guests on Ge's site in Ge4Se3S (P-1)", "Sc on Ge's site in different crystals"], "results": {"r²SCAN+rVV10": {"method": {"name": "r²SCAN+rVV10 supercell at one k-point, searched from several starting structures in PBEsol, corrected for its size, and set against HSE06's band edges, with the energies of the states that are stable or nearly so from a larger supercell of 144 atoms at four k-points", "program": "VASP 6.6.1 for the supercells and the alignment of the band edges, and our DFT code for the host's permittivities, gap in HSE06 and competing phases, with our own scripts for the search, the relaxations and the size correction", "known_error": "As it's run here, 16 levels of single donors were 0.12 eV from measured ones on average, or 39% of their mean depth. It gave no value for 4 more, which may be the harder ones. The tests of the method as it's run here weren't blind: the calculation, and our rules for which values count, were refined after results on those cases had been seen, though nothing was fitted to them. With earlier builds and no larger supercell, a blind test missed our pass mark on 20 donors, whose depths were 0.15 eV from measured ones on average (75% of the mean depth). Formation energies were checked only for 8 interstitial 3d metals in Si, and were 0.43 eV (16%) from measured ones on average, and mostly too low.", "formation_energies": "They are VASP's, all lowered by 0.02 eV, which is our DFT code's difference from it on single points at a charge of +1, each with its own elements. That is because VASP's PAW files here are lighter."}, "values": {"host_band_gap_in_HSE06_eV": 1.46, "stable_charges": [1, 0], "further_charges_may_be_stable": true, "transition_levels": [{"charges": "+1/0", "rests_on": "a hydrogen-like model with r²SCAN's band mass", "above_valence_band_eV": 1.44, "below_conduction_band_eV": 0.01, "kind": "shallow donor"}], "formation_energy_with_fermi_level_at_valence_band_top_eV": {"+1": 1.0, "0": 2.44}, "formation_energy_with_fermi_level_in_mid_gap_eV": 1.73, "growth_for_these_energies": {"favours_the_defect": "most", "chemical_potentials_from_elements_at_0_K_eV": {"Sc": -4.65, "Ge": 0.0}, "in_equilibrium_with": ["the phases into which the crystal would decompose, in its place", "elemental Ge", "solid GeS₂ from the Materials Project", "solid Sc₂S₃ from the Materials Project"]}}, "bader_charges": {"method": "Bader's partition of r²SCAN+rVV10's density in our DFT code, on VASP's structures and spins, in units of e. They are usually much smaller than formal charges.", "by_the_cell's_charge": {"+1": {"guest": 1.79, "atom_that_it_replaces": 0.74, "nearest_neighbours": [{"element": "Se", "count": 4, "mean_charge": -0.78, "in_the_perfect_crystal": -0.68}, {"element": "S", "count": 1, "mean_charge": -0.97, "in_the_perfect_crystal": -0.86}]}}}, "second_code": {"method": "Our DFT code repeated the stable states in r²SCAN+rVV10 as single points on VASP's structures and spins, with its own PAW files and its own energies of the elements. It then searched each for a lower electronic state, with the spin free and the atoms held. The structures, the band edges, any change in a larger supercell and any hydrogen-like estimate are taken from the first calculation, so those aren't checked.", "formation_energy_from_the_elements_in_mid_gap": {"VASP_eV": -2.9, "dft_eV": -2.92, "difference_as_percent": -0.7}, "search_by_charge": {"+1": "It found no state more than 0.05 eV lower."}}}, "HSE06": {"method": {"name": "HSE06 supercell at one k-point, with the atoms relaxed from where r²SCAN+rVV10 left them after a search in PBEsol, and corrected for its size, with r²SCAN+rVV10's changes of energy in a larger supercell of 144 atoms at four k-points", "program": "Our DFT code, after the semilocal runs in VASP 6.6.1, with our own scripts for the search, the relaxations and the size correction", "known_error": "As it's run here, 19 levels of single donors were 0.10 eV from measured ones on average, or 32% of their mean depth. It gave no value for 1 more, which may be the harder ones. The tests of the method as it's run here weren't blind: the calculation, and our rules for which values count, were refined after results on those cases had been seen, though nothing was fitted to them. With an earlier build of VASP, no larger supercell and the atoms held, a blind test missed our pass mark on 20 donors, whose depths were 0.13 eV from measured ones on average (59% of the mean depth)."}, "values": {"host_band_gap_eV": 1.47, "stable_charges": [1, 0], "further_charges_may_be_stable": true, "transition_levels": [{"charges": "+1/0", "above_valence_band_eV": 1.24, "below_conduction_band_eV": 0.22}], "capture_of_a_carrier": {"charge_before": 0, "captures": "hole", "zero_phonon_line_eV": 1.24, "relaxation_energy_eV": 0.16, "mean_phonon_energy_meV": 28, "huang_rhys_factor": 5.8, "classical_barrier_to_nonradiative_capture_eV": 1.79, "emission_peak_if_radiative_eV": 1.08, "emission_width_at_300_K_eV": 0.23}}}, "DD-RSH-CAM": {"method": {"name": "DD-RSH-CAM supercell at one k-point, with the atoms relaxed from where r²SCAN+rVV10 left them after a search in PBEsol, and corrected for its size, with r²SCAN+rVV10's changes of energy in a larger supercell of 144 atoms at four k-points", "program": "Our DFT code, after the semilocal runs in VASP 6.6.1, with our own scripts for the search, the relaxations and the size correction", "known_error": "As it's run here, 20 levels of single donors were 0.15 eV from measured ones on average, or 50% of their mean depth, and mostly too deep. The tests of the method as it's run here weren't blind: the calculation, and our rules for which values count, were refined after results on those cases had been seen, though nothing was fitted to them. With an earlier build of VASP, no larger supercell and the atoms held, a blind test missed our pass mark on 17 donors, whose depths were 0.19 eV from measured ones on average (79% of the mean depth)."}, "values": {"host_band_gap_eV": 1.41, "stable_charges": [1, 0], "further_charges_may_be_stable": true, "transition_levels": [{"charges": "+1/0", "above_valence_band_eV": 1.22, "below_conduction_band_eV": 0.19, "doubt": "One of its states may have a widely spread carrier, so it is less sure"}]}}}, "agreement": "The functionals r²SCAN+rVV10, HSE06 and DD-RSH-CAM agree that this defect can turn positive (a donor level), and that it is stable at a charge of +1 and 0. A level counts here however deep it is, and needn't dope the crystal. Further charges may be stable in each. The one level that can be compared is (+1/0): r²SCAN+rVV10, HSE06 and DD-RSH-CAM put it 99%, 84% and 87% of the way up their gaps, and differ by 15% of the gap. In r²SCAN+rVV10 it is taken as shallow, with a hydrogen-like model's depth. These results aren't independent: the hybrids start from r²SCAN+rVV10's structures and spins, or from each other's, and try no other charge, and r²SCAN+rVV10 takes HSE06's band edges.", "formation_energy_from_the_elements_in_mid_gap": {"about": "The guest comes from its element at 0 K, and any atom that it replaces returns to its own, so no compound limits their chemical potentials. The Fermi level is in the middle of HSE06's gap, and each method has its own lowest charge there. The elements have r²SCAN's structures and magnetic orders in each method, but for weak moments and moves worth under 0.05 eV, and any change that r²SCAN found in a larger supercell is added in each. Unless it's noted otherwise, the r²SCAN and rev-vdW-DF2 values are VASP's, shifted by our DFT code's difference from it on single points in r²SCAN. The HSE06 value comes from the same code and supercells as its levels, with no dispersion forces. The rev-vdW-DF2 value comes from single points in VASP on r²SCAN's structures and spins, at each charge within 0.5 eV of the lowest in r²SCAN. HSE06's and rev-vdW-DF2's formation energies haven't been checked against measurements. HSE06's value rests on elemental Sc, and a hybrid is poorly suited to a metal with partly filled d bands.", "r²SCAN+rVV10": {"program": "VASP, shifted towards our DFT code", "charge": 1, "energy_eV": -2.92}, "HSE06": {"program": "our DFT code", "charge": 1, "energy_eV": -2.95, "by_charge_with_fermi_level_at_valence_band_top_eV": {"+1": -3.68, "0": -2.44}}, "rev-vdW-DF2": {"program": "VASP, shifted towards our DFT code", "charge": 1, "energy_eV": -2.39}, "agreement": {"on_the_sign": "they agree", "spread_eV": 0.56, "spread_as_percent_of_the_mean_size": 20}}, "explaining_quantities": {"about": "These are for the first supercell, and the charges that came out stable, except those whose energy is only an estimate. Each functional relaxes from the last one's structure, and stops once it's predicted to gain under 8 meV more (16 in r²SCAN, after its first step), so distances may be a few hundredths of an Å off its own minimum, or still the last one's. One k-point can split bonds that should be equal, by as much as 6% for a soft centre in a narrow gap, and so a splitting of that size doesn't show a real distortion. A guest's move off its site may be false too. Orbitals are Kohn–Sham ones at the supercell's one k-point, which misses the band edges, and count from that functional's own valence-band top with no correction for the cell's charge, so they aren't transition levels. The nearest atoms needn't all be bonded.", "host_band_edges_on_r²SCAN+rVV10's_structure_with_the_mean_potentials_aligned": {"r²SCAN+rVV10": {"valence_band_top_eV": 0.0, "conduction_band_bottom_eV": 1.1}, "HSE06": {"valence_band_top_eV": -0.16, "conduction_band_bottom_eV": 1.3}}, "host_static_permittivity_in_r²SCAN_principal_values": [17.0, 17.6, 21.9], "r²SCAN+rVV10": {"moments_and_shares": "within VASP's atomic spheres", "nearest_atoms_of_the_replaced_atom_Å": {"S": [2.44], "Se": [2.57, 2.59]}, "by_charge": {"+1": {"nearest_atoms_Å": {"S": [2.53], "Se": [2.71, 2.72, 3.08, 3.1], "Ge": [3.09]}, "guest_off_its_site_Å": 0.33, "largest_move_of_a_host_atom_Å": 0.2, "the_cell's_moment_μB": 0, "highest_filled_orbital": {"eV": -0.2, "percent_on_the_guest": 1}, "lowest_empty_orbital": {"eV": 1.12, "percent_on_the_guest": 33}}}}, "HSE06": {"moments_and_shares": "Hirshfeld's and Voronoi's, in our DFT code", "nearest_atoms_of_the_replaced_atom_Å": {"S": [2.43], "Se": [2.57, 2.57]}, "by_charge": {"+1": {"nearest_atoms_Å": {"S": [2.5], "Se": [2.69, 2.7, 3.05, 3.11], "Ge": [3.1]}, "guest_off_its_site_Å": 0.32, "largest_move_of_a_host_atom_Å": 0.2, "the_cell's_moment_μB": 0, "highest_filled_orbital": {"eV": -0.2, "percent_on_the_guest": 1}, "lowest_empty_orbital": {"eV": 1.52, "percent_on_the_guest": 12}}, "0": {"nearest_atoms_Å": {"S": [2.54], "Se": [2.74, 2.8, 2.96], "Ge": [2.97, 3.12]}, "guest_off_its_site_Å": 0.38, "largest_move_of_a_host_atom_Å": 0.21, "the_cell's_moment_μB": 1, "moment_on_the_guest_μB": 0.45, "highest_filled_orbital": {"eV": 1.02, "percent_on_the_guest": 40}, "lowest_empty_orbital": {"eV": 1.58, "percent_on_the_guest": 3}}}}, "DD-RSH-CAM": {"moments_and_shares": "Hirshfeld's and Voronoi's, in our DFT code", "nearest_atoms_of_the_replaced_atom_Å": {"S": [2.43], "Se": [2.57, 2.58]}, "by_charge": {"+1": {"nearest_atoms_Å": {"S": [2.51], "Se": [2.7, 2.7, 3.04, 3.1], "Ge": [3.09]}, "guest_off_its_site_Å": 0.32, "largest_move_of_a_host_atom_Å": 0.21, "the_cell's_moment_μB": 0, "highest_filled_orbital": {"eV": -0.18, "percent_on_the_guest": 1}, "lowest_empty_orbital": {"eV": 1.48, "percent_on_the_guest": 8}}, "0": {"nearest_atoms_Å": {"S": [2.51], "Se": [2.72, 2.76, 2.98, 3.14], "Ge": [3.0]}, "guest_off_its_site_Å": 0.34, "largest_move_of_a_host_atom_Å": 0.22, "the_cell's_moment_μB": 1, "moment_on_the_guest_μB": 0.21, "highest_filled_orbital": {"eV": 1.08, "percent_on_the_guest": 18}, "lowest_empty_orbital": {"eV": 1.5, "percent_on_the_guest": 4}}}}}, "structure": {"host": {"relaxed_in": "r²SCAN+rVV10", "relaxed_by": "our DFT code", "cell": {"a": 5.879, "b": 5.879, "c": 11.485, "alpha": 101.76, "beta": 102.22, "gamma": 100.71}, "sites": [["Ge", "2i", 0.1277, 0.246, 0.1248], ["Ge", "2i", 0.2418, 0.616, 0.6208], ["Ge", "2i", 0.2437, 0.8702, 0.3798], ["Ge", "2i", 0.3627, 0.2547, 0.8678], ["Se", "2i", 0.2075, 0.697, 0.1512], ["Se", "2i", 0.2975, 0.8064, 0.8498], ["Se", "2i", 0.3033, 0.2989, 0.3545], ["S", "2i", 0.1889, 0.2112, 0.6502]], "starting_structure": "an ordered model of a disordered alloy, made by putting other elements into a structure from the Materials Project or the Crystallography Open Database and relaxing it with the learned potential PET-OMat"}, "defect_in_r²SCAN+rVV10": {"supercell_vectors_Å": [[-11.759, 0.017, -0.021], [3.539, -2.952, -10.849], [-3.71, -11.548, 0.007]], "the_16_nearest_atoms_from_the_guest_by_charge_Å": {"+1": [["S", 0.11, -2.47, 0.54], ["Se", 2.63, 0.44, 0.49], ["Se", -0.2, 0.36, 2.69], ["Se", 1.49, -1.1, -2.46], ["Ge", -1.85, -0.62, -2.39], ["Se", -3.02, 0.34, 0.6], ["Ge", 0.38, 2.1, -2.35], ["S", -0.82, 3.2, 0.65], ["Ge", -2.27, -2.91, 0.29], ["S", -1.98, 1.76, -2.76], ["Ge", 2.64, 2.97, 0.29], ["Ge", 0.62, -2.78, 2.92], ["Ge", -2.67, -0.01, 3.15], ["Ge", -0.37, 2.87, 3.05], ["Ge", 3.11, 0.05, 2.98], ["Ge", -3.2, 2.88, 0.31]]}}}, "notes": {"on all the methods": ["Charges from +1 to −1 were calculated, in a supercell of 64 atoms whose images lie 11.8 Å apart. There, at one mean-value k-point, away from Γ, VASP relaxed 37 defect structures with PBEsol, and then, with r²SCAN+rVV10, the best at each charge that the defect held. A relaxation stops, often at its first step in the second functional, once it is predicted to gain under 4 meV more in the first or 8 meV in the second (16 after its first step), and that gain is counted. One that runs out of steps may have up to 50 meV left. The size correction (after Kumagai and Oba) uses a static permittivity of 17 to 22 by axis. Of the structures in PBEsol, 4 began from random distortions on the reported site, at a charge of +1. Where PBEsol left other forms near the best there, the lowest few were relaxed in r²SCAN+rVV10 too. That stage found no clearly lower state that is counted. Each of three sites of Ge had its own search through the charges. The numbers here are for the site Ge2, on which the defect costs least in r²SCAN+rVV10, to within 0.05 eV, at a charge of +1. Of the four sites that Ge has, only three were calculated.", "The levels on the other sites are only for information, and are from r²SCAN+rVV10's energies in the first supercell, counted from HSE06's valence-band top. On Ge1 it costs 0.09 eV more in mid-gap, and has (+1/0) shallow, about 0.011 eV from the conduction-band bottom by a hydrogen-like model. On Ge3 it costs 0.15 eV more in mid-gap, and has (+1/0) shallow, about 0.011 eV from the conduction-band bottom by a hydrogen-like model.", "Only the nearest neighbours are listed, so longer bonds may be left out.", "An element's sites are numbered in the order in which the structure lists them.", "Every value leaves out spin–orbit coupling, which in r²SCAN+rVV10 hardly changes the host's gap.", "The host was relaxed with its symmetry kept. On a coarser k-mesh that both codes took, VASP's gap with the supercell's PAW files differs from our DFT code's in HSE06 by −0.006 eV (−0.4%), and in DD-RSH-CAM by +0.026 eV (+1.8%).", "DD-RSH-CAM's share of exact exchange comes from the electronic permittivity in r²SCAN, and wasn't made self-consistent. Fitted to the screening in the random-phase approximation on r²SCAN's bands, its inverse range is 1.24 Å⁻¹.", "The search can still miss a lower structure. In 91 settled defects of a random sample, twelve further random starting structures at each charge that they held lowered the least energy at some Fermi level by over 0.1 eV in 11, in r²SCAN's first supercell. The median of those falls was 0.4 eV (17% of the gap), and the largest 1.9 eV. Counting unstable charges too, 27 of 424 states fell by over 0.1 eV. This record's values include no such further random structures.", "To scale any error here, 0.1 eV is 6.9% of this crystal's gap in HSE06. The tests and other runs of ours that the methods' notes cite mostly used earlier builds of the programs."], "on r²SCAN+rVV10": ["Aligned by the mean electrostatic potential, HSE06's valence-band top lies 0.16 eV below r²SCAN+rVV10's, and its conduction-band bottom 0.19 eV above r²SCAN+rVV10's, whose gap is 1.10 eV with the supercell's settings. Unless it is said below, a deep level stays put while those edges move, so its depth changes by that edge's shift.", "With r²SCAN+rVV10, VASP also relaxed the states that are stable or nearly so in a larger supercell, of 144 atoms whose images lie 15.6 Å apart, and corrected them likewise. That changed their energies by −0.07 eV at +1. In that cell they and the perfect crystal were last relaxed with four k-points in place of one, which by itself changed their energies by up to 0.03 eV. The results include those changes, while the structures are the first cell's. Any other charge takes the change of the nearest one that was repeated. Counting from the valence-band top, the first cell alone gave (+1/0) shallow, about 0.011 eV from the conduction-band bottom by a hydrogen-like model.", "The level (+1/0) is shallow: no deeper state of its electron was found by a search that began in PBEsol, and a hydrogen-like model with a calculated band mass of 0.28 free-electron masses binds it by roughly 0.011 eV.", "At a charge of +1, it has 1 S at 2.53 Å and 4 Se at 2.71 to 3.10 Å, where Ge had 1 S at 2.44 Å and 2 Se at 2.57 Å, and lies 0.3 Å off the site.", "These energies put the crystal 31 meV per atom above its competing phases of other formulas, so it is taken as level with them, which narrows the chemical potentials' range or fixes them.", "Where Sc has a partly filled d or f shell, its levels are less sure, since r²SCAN misplaces such a shell. At a charge of −1 the extra electrons spread widely from each of the search's usual starting structures that settled in PBEsol, whose conduction band lies too low. So four distorted starting structures were relaxed again at a k-point where that band lies 0.48 eV higher. The lowest structure that kept those electrons localised gave no such state back at the usual k-point, with its atoms held. A DX centre isn't ruled out.", "The chemical potentials rest on energies at 0 K in r²SCAN+rVV10, by our DFT code, of the elements, the host and any competing phases, each relaxed within its symmetry and searched for lower magnetic states in small cells. Those phases were picked from lists of known and predicted crystals by earlier calculations and learned potentials' estimates, so one may have been missed. Unmeasured cells that seem to be only the host with a little of the guest weren't counted."], "on HSE06": ["Our DFT code then relaxed the perfect cell and two of the defect's structures in HSE06, on the same lattice but without dispersion forces. The perfect cell's atoms moved by up to 0.02 Å, which gained 0.02 eV, and the defect's structures were given the same moves beforehand. The valence-band top and the gap of 1.47 eV are HSE06's by our DFT code for the crystal's own cell, whose atoms were relaxed likewise, but on a k-mesh and with its symmetry kept. That widened the gap by 0.01 eV.", "At each structure's end our DFT code searched for a lower electronic state, with the net spin free. The atoms were held in that search, so it can miss a state that is lower only once they have moved. For the states that count it found none more than 0.03 eV lower.", "With r²SCAN+rVV10, VASP also relaxed the states that are stable or nearly so in a larger supercell, of 144 atoms whose images lie 15.6 Å apart, and corrected them likewise. That changed their energies by −0.07 eV at +1. In that cell they and the perfect crystal were last relaxed with four k-points in place of one, which by itself changed their energies by up to 0.03 eV. HSE06 wasn't run in that cell, and its energies at those charges are given the same changes. Any other charge takes the change of the nearest one that was repeated.", "As the Fermi level rises through the gap, the defect's charge goes from +1 to 0. (+1/0) lies 1.24 eV above the valence-band top and 0.22 eV below the conduction-band bottom. No negative state was found to be stable in the gap.", "Counting from the valence-band top, the study from r²SCAN+rVV10's energies, in HSE06's gap of 1.46 eV on r²SCAN's structure, has (+1/0) shallow, about 0.011 eV from the conduction-band bottom by a hydrogen-like model.", "At a charge of +1, it has 1 S at 2.50 Å and 4 Se at 2.69 to 3.11 Å, where Ge had 1 S at 2.44 Å and 2 Se at 2.56 Å, and lies 0.3 Å off the site. At a charge of 0, with one unpaired electron and 45% of the atoms' spin on one Sc, it has 1 S at 2.54 Å, 4 Se at 2.74 to 3.22 Å and 1 Ge at 2.97 Å, where Ge had 1 S at 2.44 Å and 3 Se at 2.55 to 3.40 Å, and lies 0.4 Å off the site.", "The defect's own relaxation in HSE06 gained 0.02 eV at +1 and 0.09 eV at 0.", "At a charge of 0 the defect can capture a hole from the valence-band top, which frees 1.24 eV. The atoms then move, by 2.3 amu^½ Å in mass-weighted distance, and give 0.16 eV to phonons, so the emission peaks at 1.08 eV. Of that relaxation, 0.06 eV is the correction for the cell's size, mostly for the ions' polarisation beyond it. The motion and its forces are only those within the cell. By the forces that set off that motion, the phonons' mean energy is 28 meV, and so the Huang–Rhys factor is 5.8. That makes the band 0.16 eV wide at half its height in the cold, and 0.23 eV at 300 K. The two states' parabolas cross 1.8 eV up, which is the classical barrier to capture without light. Any error in HSE06's gap passes into these energies. Stiff modes rule the phonons' mean energy, so the Huang–Rhys factor is a lower bound. This hybrid's light, as it's calculated here, wasn't checked against measurement. This capture's relaxation rests on one k-point in the first supercell, and has no usable check on more. ", "Where Sc has a partly filled d or f shell, its levels are less sure, since its starting structures and spins come from semilocal functionals, and a hybrid too can misplace such a shell. At a charge of −1 the extra electrons spread widely from each of the search's usual starting structures that settled in PBEsol, whose conduction band lies too low. So four distorted starting structures were relaxed again at a k-point where that band lies 0.48 eV higher. The lowest structure that kept those electrons localised gave no such state back at the usual k-point, with its atoms held. A DX centre isn't ruled out."], "on DD-RSH-CAM": ["Our DFT code then relaxed the perfect cell and two of the defect's structures in DD-RSH-CAM, on the same lattice but without dispersion forces. The perfect cell's atoms moved by up to 0.02 Å, which gained 0.01 eV, and the defect's structures were given the same moves beforehand. The valence-band top and the gap of 1.41 eV are DD-RSH-CAM's by our DFT code for the crystal's own cell, whose atoms were relaxed likewise, but on a k-mesh and with its symmetry kept. That hardly changed the gap. DD-RSH-CAM's share of exact exchange falls from 100% at short range to 8% at long range, which is the inverse of the crystal's electronic permittivity, and is half way between at 0.4 Å.", "A carrier is widely spread in the hybrid. Such an electron's level is less sure, and for interstitial 3d metals in Si has come out too shallow.", "At each structure's end our DFT code searched for a lower electronic state, with the net spin free. The atoms were held in that search, so it can miss a state that is lower only once they have moved. For the states that count it found none more than 0.03 eV lower.", "With r²SCAN+rVV10, VASP also relaxed the states that are stable or nearly so in a larger supercell, of 144 atoms whose images lie 15.6 Å apart, and corrected them likewise. That changed their energies by −0.07 eV at +1. In that cell they and the perfect crystal were last relaxed with four k-points in place of one, which by itself changed their energies by up to 0.03 eV. DD-RSH-CAM wasn't run in that cell, and its energies at those charges are given the same changes. Any other charge takes the change of the nearest one that was repeated.", "As the Fermi level rises through the gap, the defect's charge goes from +1 to 0. (+1/0) lies 1.22 eV above the valence-band top and 0.19 eV below the conduction-band bottom. No negative state was found to be stable in the gap.", "Counting from the valence-band top, the study from r²SCAN+rVV10's energies, in HSE06's gap of 1.5 eV, has (+1/0) shallow, about 0.011 eV from the conduction-band bottom by a hydrogen-like model.", "At a charge of +1, it has 1 S at 2.51 Å and 4 Se at 2.70 to 3.10 Å, where Ge had 1 S at 2.44 Å and 2 Se at 2.57 Å, and lies 0.3 Å off the site. At a charge of 0, with one unpaired electron, it has 1 S at 2.51 Å, 4 Se at 2.72 to 3.14 Å and 1 Ge at 3.00 Å, where Ge had 1 S at 2.44 Å and 2 Se at 2.57 Å, and lies 0.3 Å off the site.", "The defect's own relaxation in DD-RSH-CAM gained 0.02 eV at +1 and 0.04 eV at 0. At a charge of 0 a carrier has a wide orbital, which in so small a cell gains up to 0.13 eV too much by exchange with itself, so it may be bound that much less.", "The following capture's numbers are only for information, and aren't settled, since a carrier has a wide orbital, which so small a cell confines. At a charge of 0 the defect can capture a hole from the valence-band top, which frees 1.22 eV. The atoms then move, by 1.6 amu^½ Å in mass-weighted distance, and give 0.09 eV to phonons, so the emission peaks at 1.13 eV. Of that relaxation, 0.04 eV is the correction for the cell's size, mostly for the ions' polarisation beyond it. The motion and its forces are only those within the cell. They relax too little within the cell for the phonons' energy to be told from noise, but by a classical estimate the band is 0.16 eV wide at half its height at 300 K. As it came, that energy is 25 meV, for a Huang–Rhys factor of 3.7, which is only for information. The two states' parabolas cross 3.5 eV up, which is the classical barrier to capture without light. Any error in DD-RSH-CAM's gap passes into these energies.", "Where Sc has a partly filled d or f shell, its levels are less sure, since its starting structures and spins come from semilocal functionals, and a hybrid too can misplace such a shell. At a charge of −1 the extra electrons spread widely from each of the search's usual starting structures that settled in PBEsol, whose conduction band lies too low. So four distorted starting structures were relaxed again at a k-point where that band lies 0.48 eV higher. The lowest structure that kept those electrons localised gave no such state back at the usual k-point, with its atoms held. A DX centre isn't ruled out."]}, "run_times": ["HSE06 single point, with a search for lower states, in our DFT code, 2 runs (64 atoms): 110 to 206 s each on 8 vCPUs (AMD EPYC).", "HSE06 relaxation, with a search for lower states, in our DFT code, 3 runs (64 atoms): 131 to 1,953 s each on 8 vCPUs (AMD EPYC, Intel Xeon).", "HSE06 band edges of the host in our DFT code (16 atoms): 18 s on 16 vCPUs (AMD EPYC).", "HSE06 relaxation of the host's own cell in our DFT code (16 atoms): 236 s on 8 vCPUs (Intel Xeon).", "HSE06 band edges of the host in our DFT code (16 atoms): 35 s on 8 vCPUs (AMD EPYC).", "DD-RSH-CAM single point, with a search for lower states, in our DFT code, 2 runs (64 atoms): 146 to 311 s each on 8 vCPUs (AMD EPYC).", "DD-RSH-CAM relaxation, with a search for lower states, in our DFT code, 3 runs (64 atoms): 286 to 776 s each on 8 vCPUs (AMD EPYC).", "DD-RSH-CAM band edges of the host in our DFT code (16 atoms): 32 s on 16 vCPUs (AMD EPYC).", "DD-RSH-CAM relaxation of the host's own cell in our DFT code (16 atoms): 495 s on 8 vCPUs (Intel Xeon).", "DD-RSH-CAM band edges of the host in our DFT code (16 atoms): 177 s on 8 vCPUs (Intel Xeon).", "HSE06 single point of a reference in our DFT code, 2 runs (2 atoms): 16 to 18 s each on 8 vCPUs (AMD EPYC).", "r²SCAN+rVV10 single point, with a search for lower states, in our DFT code, 2 runs (64 atoms): 73 to 227 s each on 8 vCPUs (AMD EPYC, Intel Xeon).", "r²SCAN+rVV10 single point of a reference in our DFT code, 2 runs (2 atoms): 3 to 8 s each on 8 vCPUs (AMD EPYC)."]}